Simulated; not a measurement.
{"formula": "InVO4", "space_group": "P2/c", "property": "surface energy and band edges", "of": {"face": "(0 1 0)", "termination": "2 O, with V at 0.47 Å beneath it as cut"}, "method": {"name": "r²SCAN on a slab, with HSE06 for the band edges that are marked so", "program": "dft", "known_error": "In our tests on ten faces, ionisation energies were on average 0.4 eV off in HSE06 and 0.8 in r²SCAN, and up to 1.1 and 1.7 too low (MgO), and seven faces' affinities 0.3 and 0.4 eV off on average, and up to 0.9 and 1.2; the surface energy is untested."}, "notes": ["The band edges are the crystal's own, and leave out the face's states in the gap.", "The cut breaks 17.1 V–O (2.10 Å) bonds per nm², for the two new faces together.", "The slab is bare and stoichiometric. A learned potential (PET-OMat) chose its cut and starting positions, from which r²SCAN relaxed it, with its middle held. A reconstruction may have been missed.", "The remaining notes are on the crystal's structure and ground state.", "A real form can lie above another if it is made at high pressure or temperature. DFT can also misrank two forms, as r²SCAN puts rutile above anatase, and hcp Co above bcc.", "The gap in r²SCAN is typically 20 to 30% too narrow, by our tests."], "structure": {"cell": {"a": 4.737, "b": 5.632, "c": 4.942, "beta": 92.15}, "sites": [["In", "2e", 0, 0.2005, 0.25], ["V", "2f", 0.5, 0.6809, 0.25], ["O", "4g", 0.2515, 0.1235, 0.611], ["O", "4g", 0.2897, 0.4032, 0.0441]], "relaxed_in": "r²SCAN", "starting_structure": "a calculated one from the Materials Project", "slab": {"atoms": 36, "thickness_A": 16.9, "surface_cell": {"a": 4.74, "b": 4.94, "gamma": 92.1}}}, "values": {"surface_energy_J_per_m2": 0.68, "ionisation_energy_eV": 7.51, "electron_affinity_eV": 5.53, "ionisation_energy_hse06_eV": 8.17, "electron_affinity_hse06_eV": 5.13, "gap_at_face_eV": 1.84, "empty_surface_states_below_conduction_bottom_eV": 0.14, "tensile_surface_stress_averaged_over_directions_N_per_m": 1.7, "outer_atoms_move_out_from_slab_middle_A": {"O": 0.08}}, "ground_state": {"method": "r²SCAN", "program": "dft", "energy_above_hull_meV_per_atom": 57, "magnetic_order": "none"}, "notes_on_the_results": {"notes": ["Another cut of this face gives 0.7 J/m².", "The remaining notes are on the crystal's structure and ground state.", "The crystal lies 57 meV per atom above another structure of this formula, a measured one (COD 2106117) in space group Cmcm."]}, "run_times": {"this_property": ["The learned potential PET-OMat, first guess at the structure, which DFT may not use (12 atoms): 12 s on 4 vCPUs (AMD EPYC).", "The learned potential PET-OMat, screening and relaxations of candidate slabs, 3 runs (at most 128 atoms): from 1.8 min (1 face) to 8.5 min (14 faces) on 16 vCPUs (AMD EPYC), summing to 13 min.", "r²SCAN relaxation in a fixed cell, 10 runs (cell with vacuum): from 10 s (24 atoms, 16 k-points, 6 steps) to 35 s (60 atoms, 12 k-points, 10 steps) on 16 vCPUs (AMD EPYC), summing to 3.6 min.", "r²SCAN single point, 10 runs: from 9 s (12 atoms, 100 k-points) to 27 s (48 atoms, 4 k-points, cell with vacuum) on 4 vCPUs (AMD EPYC), summing to 2.7 min.", "r²SCAN single point, 8 runs (cell with vacuum): from 10 s (36 atoms, 20 k-points) to 27 s (60 atoms, 20 k-points) on 16 vCPUs (AMD EPYC), summing to 2.2 min.", "r²SCAN single point with band energies, 5 runs (cell with vacuum): from 20 s (36 atoms, 25 k-points, bands at 38 k-points) to 53 s (60 atoms, 20 k-points, bands at 38 k-points) on 16 vCPUs (AMD EPYC), summing to 3.0 min.", "r²SCAN single point with band energies, 2 runs (12 atoms, bands at 1 k-point): 6 s (54 k-points) and 7 s (72 k-points) on 4 vCPUs (AMD EPYC).", "HSE06 single point with band energies (12 atoms, 72 k-points, bands at 2 k-points): 21 s on 16 vCPUs (AMD EPYC).", "HSE06 single point, 5 runs (cell with vacuum): from 60 s (24 atoms, 9 k-points) to 5.9 min (36 atoms, 9 k-points) on 16 vCPUs (AMD EPYC), summing to 18 min.", "Together these used 11 vCPU-hours.", "These runs were for 5 cuts of its faces together."]}}